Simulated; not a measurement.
{"formula": "PtInSb", "space_group": "P4/nmm", "property": "Bader charges", "method": {"name": "r²SCAN, with Bader's analysis of the density", "program": "our DFT code", "known_error": "In our tests on over 100 crystals, our DFT code's and VASP's mean charges of an element differed by 0.01 e in the median, and by about 0.3 e at most, in perchlorates, where our DFT code's match a calculation with all the electrons."}, "notes": ["A Bader charge is not an oxidation state: in a salt it's usually smaller, and in an alloy it also counts how the atoms share the space.", "Our own script averages the atoms' charges, and gives any maximum of the density on a bond between two like atoms of a non-metal or metalloid to those atoms.", "Electrons between the atoms, as in an electride, count as an atom's unless the density has a maximum there.", "The values leave out spin–orbit coupling."], "structure": {"origin_choice": 2, "cell": {"a": 4.602, "c": 6.433}, "sites": [["Pt", "2c", 0.25, 0.25, 0.2518], ["In", "2a", 0.75, 0.25, 0], ["Sb", "2b", 0.75, 0.25, 0.5]], "relaxed_in": "r²SCAN", "starting_structure": "a calculated one from the Alexandria database"}, "values": {"mean_charges_e": {"Pt": -1.15, "In": 0.73, "Sb": 0.42}, "mean_basin_volumes_Å3": {"Pt": 24.5, "In": 20.1, "Sb": 23.6}}, "ground_state": {"method": "r²SCAN", "program": "our DFT code", "energy_above_hull_meV_per_atom": 138, "magnetic_order": "none"}, "run_times": {"this_property": ["Our DFT code, r²SCAN single point with Bader charges (6 atoms, 640 k-points): 21 s on 4 vCPUs (Intel Xeon)."]}}